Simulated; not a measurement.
{"formula": "LaScNi10", "space_group": "Pmmm", "property": "relaxed structure and formation energy", "method": {"name": "r²SCAN", "program": "dft", "known_error": "On magnetic metals in our tests, it missed measured formation enthalpies by 0.08 eV per atom and volumes by 2% on average. Its competing phases and elements may have used any of our builds. Put on one zero, their energies agreed within 0.13 meV per atom in nine of ten, but about one magnetic run in fifty ended in another state."}, "notes": ["A learned potential took the relaxation's first steps, and DFT finished it. No distortion of lower symmetry was looked for, except any that an order of spins or orbitals brings, so the crystal may be unstable against one.", "The hull is built from a list of measured and predicted phases of these elements, in the same method. Most of those were relaxed by a learned potential and then loosely by DFT, which in a few left the potential's cell as it was.", "In our tests the cohesive energies of 22 transition metals missed by 0.4 eV per atom on average, and a compound carries its elements' errors in proportion.", "The states at the Fermi level are averaged over about 0.1 eV.", "A label such as Ni1 counts that element's sites, in the structure's order.", "The formation energy is relative to double hcp La, hcp Sc (ferromagnetic in r²SCAN, unlike the real metal; the moments lower that metal by about 40 meV per Sc atom) and ferromagnetic fcc Ni.", "Our list of phases has no other structure of this formula, so none was compared.", "r²SCAN can give a metal moments that are too large, or that the real one lacks, and can choose the wrong order."], "structure": {"cell": {"a": 3.932, "b": 4.816, "c": 8.398}, "sites": [["La", "1a", 0, 0, 0], ["Sc", "1g", 0, 0.5, 0.5], ["Ni", "1d", 0.5, 0, 0.5], ["Ni", "1f", 0.5, 0.5, 0], ["Ni", "2q", 0, 0, 0.3432], ["Ni", "2r", 0, 0.5, 0.1815], ["Ni", "4v", 0.5, 0.255, 0.2603]], "relaxed_in": "r²SCAN", "before_relaxation": {"source": "a calculated one from the Alexandria database", "space_group": "Pmmm", "cell": {"a": 3.977, "b": 4.859, "c": 8.46}, "sites": [["La", "1a", 0, 0, 0], ["Sc", "1g", 0, 0.5, 0.5], ["Ni", "1d", 0.5, 0, 0.5], ["Ni", "1f", 0.5, 0.5, 0], ["Ni", "2q", 0, 0, 0.3433], ["Ni", "2r", 0, 0.5, 0.1814], ["Ni", "4v", 0.5, 0.2541, 0.2593]]}}, "values": {"formation_energy_eV_per_atom": -0.242, "energy_above_hull_meV_per_atom": 13, "cohesive_energy_eV_per_atom": 4.78, "band_gap_eV": 0.0, "states_at_fermi_level_per_eV_per_atom": 0.72, "unenhanced_sommerfeld_coefficient_mJ_per_K2_per_mol_of_atoms": 1.7, "density_g_per_cm3": 8.05, "volume_Å3_per_atom": 13.25, "magnetic_order": "ferromagnetic", "kind_of_order_is_decided_in_this_method": true, "net_moment_μB_per_formula_unit": 3.73, "dimensions_of_bonding": 3, "is_polar": false, "nearest_neighbours_Å": {"Ni–Ni": 2.36, "Sc–Ni": 2.67, "La–Ni": 2.85}, "neighbours": {"La": "18 Ni at 2.85 to 3.19 Å and 2 La at 3.93 Å", "Sc": "18 Ni at 2.67 to 3.11 Å", "Ni1": "8 Ni (4 at 2.36 and 4 at 2.37 Å) and 4 Sc at 3.11 Å [icosahedron]", "Ni2": "8 Ni (4 at 2.48 and 4 at 2.49 Å) and 4 La at 3.11 Å [distorted icosahedron]", "Ni3": "9 Ni at 2.37 to 2.76 Å, 2 Sc at 2.74 Å and 1 La at 2.88 Å", "Ni4": "9 Ni at 2.39 to 3.05 Å, 1 Sc at 2.67 Å and 2 La at 2.85 Å", "Ni5": "8 Ni at 2.36 to 2.48 Å, 2 Sc at 3.05 Å and 2 La at 3.19 Å [icosahedron]"}, "shortest_distances_of_other_pairs_Å": {"Sc–Sc": 3.93}, "lowest_mixture_of_other_formulas": [{"formula": "LaNi5", "space_group": "P6/mmm", "share_of_atoms": 0.5, "formation_energy_eV_per_atom": -0.235, "structure_is_from": "the Materials Project"}, {"formula": "ScNi4", "space_group": "C2/m", "share_of_atoms": 0.417, "formation_energy_eV_per_atom": -0.329, "structure_is_by_analogy": true}, {"formula": "Ni", "share_of_atoms": 0.083}], "energy_above_that_mixture_meV_per_atom": 13}, "notes_on_the_results": {"notes": ["The relaxed crystal is itself among the listed phases, one from Alexandria."]}, "run_times": {"relaxation_and_ground_state": ["The learned potential PET-OMat, first guess at the structure, which DFT may not use (12 atoms): 9 s on 4 vCPUs (AMD EPYC).", "r²SCAN single point, 2 runs (12 atoms): 9 s (60 k-points, spin-polarised) and 15 s (280 k-points, light settings) on 4 vCPUs (AMD EPYC).", "r²SCAN single point, 28 runs (spin-polarised): from 10 s (12 atoms, 280 k-points, light settings) to 2.5 min (24 atoms, 144 k-points, light settings) on 16 vCPUs, summing to 17 min.", "r²SCAN relaxation, 3 runs (12 atoms, spin-polarised, 4 steps): from 17 s (252 k-points) to 47 s (550 k-points) on 16 vCPUs, summing to 1.7 min.", "r²SCAN single point, 8 runs (spin-polarised): from 38 s to 4.4 min (both of those: 12 atoms, 280 k-points, light settings) on 16 vCPUs, summing to 16 min.", "r²SCAN single point with band energies (12 atoms, 550 k-points, bands at 250 k-points, spin-polarised): 49 s on 16 vCPUs (Intel Xeon).", "Together these used 9.3 vCPU-hours."]}}